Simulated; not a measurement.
{"formula": "Nb2Co2InSb", "space_group": "I-42d", "property": "refractive index and optical absorption", "method": {"name": "r²SCAN by independent particles, moved to HSE06's gap, without excitons, local fields, phonons or spin–orbit coupling", "program": "dft", "known_error": "In our tests on 54 crystals with direct gaps over 1.2 eV, it missed the refractive index measured below the gap by 3% on average, while Abbe numbers were about a quarter too high, and absorption near the edge was often only half the measured."}, "notes": ["If p, d or f levels of Sb form a band edge, spin–orbit coupling mixes them, which can brighten a weak or forbidden transition, though not one that parity forbids, and can shrink the spread between polarisations.", "The onsets share the error of HSE06's gap. In our tests on eight compounds of Cr, Fe, Co or Ni without moments, HSE06's gap was always wider than the measured one, by 0.5 to 2.3 eV, about as much as it lay above plain r²SCAN's.", "The remaining notes are on the crystal's structure and ground state.", "In an intermetallic compound, boride, carbide or silicide of a transition metal, the gap in r²SCAN can be too wide as well as too narrow."], "caution": "Some of these results are doubtful; see the notes after them.", "structure": {"cell": {"a": 5.924, "c": 11.856}, "sites": [["Nb", "8c", 0, 0, 0.2473], ["Co", "8d", 0.2622, 0.25, 0.125], ["In", "4a", 0, 0, 0], ["Sb", "4b", 0, 0, 0.5]], "relaxed_in": "r²SCAN", "starting_structure": "a calculated one from the Open Quantum Materials Database"}, "values": {"refractive_index_at_long_wavelengths": 4.72, "electronic_permittivity": 22.2, "refractive_index_at_589_nm": 7.45, "refractive_index_at_589_nm_by_polarisation": {"across c": 7.44, "along c": 7.48}, "birefringence_at_long_wavelengths": 0.006, "birefringence_at_589_nm": 0.032, "abbe_number": null, "onset_of_direct_absorption_at_1_per_μm_eV": 1.15, "onset_above_band_gap_eV": 0.2, "onset_of_direct_absorption_at_10_per_μm_eV": 1.73, "direct_absorption_at_589_nm_per_μm": 41, "efficiency_of_an_ideal_solar_cell_0.5_μm_thick_by_direct_absorption_percent": 26.2}, "ground_state": {"method": "r²SCAN", "program": "dft", "energy_above_hull_meV_per_atom": 0, "magnetic_order": "none"}, "notes_on_the_results": {"notes": ["Every transition is moved up by 0.13 eV, which makes the least direct gap 0.95 eV, as in HSE06. That is also its band gap.", "The transition across r²SCAN's least direct gap, at Γ, is weak: its Kane energy 2|p|²/m is 0.38 eV, as a mean over polarisations (0.57 across c and 0.00 along c). That is summed over the 2 transitions within about 0.03 eV of the lowest. The first transition at that point whose mean Kane energy is 1 eV or more lies 1.12 eV higher.", "Some polarisation reaches 1 per μm at 1.08 eV, and at 1.28 eV all of them do, a spread of 0.20 eV. By axis, it is first reached at 1.08 eV across c and 1.28 eV along c.", "Up to 8 eV, the mean ε₂, smoothed, has a peak of 57 at 2.4 eV.", "Light of 589 nm lies above the direct gap, so the index there is the real part of a complex one, which we haven't tested and which can change fast with the wavelength. The mean index doesn't rise from 656 nm to 486, where it is 6.60 and 4.79, so it has no Abbe number.", "Sunlight (AM1.5G) offers 51.0 mA/cm² above the band gap of 0.95 eV, of which a film 500 nm thick on a mirror, with no reflection at its front, absorbs 43.3. With only the radiative loss of a perfect absorber with that gap, a film's efficiency would be 26.2%.", "Spin–orbit coupling, which is left out, narrows the least direct gap by 0.06 eV, and may move the onsets by as much."]}, "run_times": {"this_property": ["HSE06 single point with band energies (12 atoms, 75 k-points, bands at 5 k-points): 61 s on 16 vCPUs (AMD EPYC).", "r²SCAN single point with independent-particle optics, 2 runs (12 atoms, 147 k-points): 36 s (1 k-point for the optics, 57 empty bands) and 8.4 min (83 empty bands) on 4 vCPUs (AMD EPYC).", "Together these used 52 vCPU-minutes."]}}